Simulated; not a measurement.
{"formula": "LiEuAs2O7", "space_group": "P1", "property": "effective masses", "method": {"name": "r²SCAN without spin–orbit coupling or phonons, as the bare bands' conductivity masses, averaged over each edge's carriers at 300 K", "program": "The DFT code and BoltzTraP2 26.3.1"}, "notes": ["A carrier's mass is the harmonic mean over directions.", "The distance to the next band is the least at one k-point, among the states within 0.1 eV of the edge.", "A density-of-states mass is that of one band with both spins which would hold as many carriers.", "Spin–orbit coupling on its heavy atoms can change the masses markedly.", "The moments are held in their order, which a real crystal may have lost at 300 K. Another order, even of nearly the same energy, can halve or double a heavy mass.", "Coordinates of k are in the reciprocal axes of the conventional cell.", "The remaining notes are on the crystal's structure and ground state.", "r²SCAN puts Eu's filled 4f levels too high, which narrows the gap of a compound of divalent Eu or closes it, and its volume can be 5% too small. It also binds trivalent Eu too weakly, by about 0.6 eV for each Eu atom beyond its usual error, in our test against measurement.", "Beside the open 4f shell of trivalent Ce, Eu or Yb, the gap in r²SCAN usually opens at the 4f levels, and was 4 to 8 times too narrow in our tests on five oxides.", "r²SCAN can choose the wrong magnetic order, or give one to a crystal that really has none."], "caution": "Some of these results are doubtful; see the notes after them.", "values": {"electron_mass_mₑ": 14, "electron_masses_by_direction_mₑ": {"at 9° from [101]": 9.1, "at 12° from the normal to the ac plane": 13, "at 8° from [10−1]": 30}, "electron_density_of_states_mass_mₑ": 8.4, "effective_density_of_conduction_states_at_300_K_per_cm3": 6.1e+20, "conduction_bottom_at": "near k = (0.16, −0.55, 0.3)", "distance_to_the_next_conduction_band_of_its_spin_eV": 3.58, "distance_to_the_conduction_bottom_of_the_other_spin_eV": 3.32, "hole_mass_mₑ": 6.4, "hole_masses_by_direction_mₑ": {"at 19° from [101]": 3.4, "at 19° from [01−1]": 6.7, "at 4° from [1−1−1]": 36}, "hole_density_of_states_mass_mₑ": 4.7, "effective_density_of_valence_states_at_300_K_per_cm3": 2.5e+20, "valence_top_at": "zone-boundary point k = (0.5, 0.5, −0.5)", "distance_to_the_next_valence_band_of_its_spin_eV": 0.09, "distance_to_the_valence_top_of_the_other_spin_eV": 0.62}, "structure": {"cell": {"a": 5.163, "b": 5.654, "c": 5.749, "alpha": 103.7, "beta": 98.9, "gamma": 96.04}, "sites": [["Li", "1a", 0, 0, 0], ["Eu", "1a", 0.1879, 0.3842, 0.5878], ["As", "1a", 0.6134, 0.9249, 0.4677], ["As", "1a", 0.788, 0.5099, 0.0398], ["O", "1a", 0.3938, 0.0879, 0.3626], ["O", "1a", 0.4693, 0.6967, 0.5586], ["O", "1a", 0.481, 0.3737, 0.9178], ["O", "1a", 0.7731, 0.8061, 0.2242], ["O", "1a", 0.8757, 0.0907, 0.675], ["O", "1a", 0.9438, 0.3411, 0.2037], ["O", "1a", 0.9759, 0.6226, 0.8658]], "relaxed_in": "r²SCAN", "starting_structure": "a calculated one from the Alexandria database"}, "ground_state": {"method": "r²SCAN", "program": "dft", "energy_above_hull_meV_per_atom": 71, "magnetic_order": "ferromagnetic", "kind_of_order_is_decided_in_this_method": false}, "notes_on_the_results": {"notes": ["HSE06 puts the valence top at zone-boundary point k = (0.5, 0, 0), so the holes' masses may differ from these.", "The gap of these bands, 0.66 eV, is well under HSE06's, 3.82, so their edges may be other states than the real ones, or have other shapes.", "The remaining notes are on the crystal's structure and ground state.", "Its Eu has a moment of about 6 μB, which marks it as trivalent, or nearly so. The real trivalent ion has no moment in its ground state, since its orbital moment, which is left out here, cancels its spin. r²SCAN also puts its one empty majority-spin 4f level at or just above the Fermi level, which closes any real gap or makes it far too narrow.", "The magnetic order is undecided, since the lowest states are too close to rank with confidence."], "on_the_method": {"known_error": "We have no test on magnets or on bands as narrow as its electrons' and holes', whose masses depend strongly on the functional, and whose real carriers often hop as small polarons."}}, "run_times": {"this_property": ["r²SCAN single point with band energies, 5 runs (11 atoms, 288 k-points, spin-polarised): from 46 s (bands at 1 k-point) to 2.0 min (bands at 302 k-points) on 16 vCPUs (Intel Xeon), summing to 7.3 min.", "BoltzTraP2, band interpolation and Boltzmann transport (11 atoms, 4 bands, 444 irreducible k-points): 5 s on 4 vCPUs (Intel Xeon).", "Together these used 1.9 vCPU-hours."]}}